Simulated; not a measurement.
{"material": "amorphous SiO₂/largely crystalline HfO₂ with an oxide layer of 75% Eu and 25% U", "family": "dipole layers between amorphous silica and largely crystalline hafnia", "design": {"dopant": "Eu", "codopant": "U", "share": 25}, "added_cations_1e14_per_cm2": {"Eu": 5.44, "U": 1.81}, "method": "Learned potentials made this structure. NEP89 quenched the two films, and PET-MAD relaxed them, and then, with every mass set to 25 u, melted the middle of the stack at 5000 K, held it at 3200 K for 4.5 ps, cooled it to 1400 K in 9 ps and then to 100 K, and relaxed it. r²SCAN in VASP at 420 eV (PAW, Γ point, dipole correction) then relaxed it for up to 12 steps, towards 0.12 eV/Å. Atoms tagged 0 stayed where the potentials put them, and those tagged 2 moved as one body. A threshold shift is the vacuum step of a blank, which is the same stack with a layer of HfO₂, less this stack's. The learned potential is poor for open 4f shells, so it melted Y in place of Eu, and only the DFT relaxation tells the two apart. There Eu is trivalent, with its 4f electrons held in the core, so their levels are left out of the gap. Our DFT code has no PAW file of Eu, Gd or Yb with 4f in the core, so VASP calculated these cells. The undoped ones are our DFT code's.", "check_against_measurements": "This method missed its check: for six elements, differences between mean shifts were 0.32 V off, where 0.25 was allowed and predicting no change gives 0.44. That supports a large change's direction, and not its size. The other quantities are unchecked. No measured shift was compared for Eu. No measured shift was compared for U.", "limits": "There is no silicon channel, gate metal or fixed charge, and the layer was put at the interface by hand. The potentials have no explicit long-range electrostatics. PET-MAD's energies favour large dipoles more than r²SCAN's do, so it probably exaggerates differences between layers. The slab's free faces can set its gap. The melt's height is fixed by an assumed volume for each oxide, which the added thickness mostly repeats.", "note": "This is one small glass. Its step scatters from glass to glass by 0.6 to 1.2 V, depending on the layer, so only the mean of many is a prediction. A state's shares are of its weight inside VASP's PAW spheres, and another division would give other shares.", "zero_of_the_shifts": "The blank only adds HfO₂ to HfO₂, which should shift nothing, yet its vacuum step lies 0.26 ± 0.05 V from that of the stack with no layer, for an unknown cause. So the zero of these shifts is unsure by about that much, and those from the blank were mostly more negative than the measured ones.", "threshold_shift_of_all_cells_V": {"mean": -0.337, "standard_error": 0.071, "cells": 123, "mean_from_the_stack_with_no_layer": -0.099}, "r2SCAN": {"vacuum_step_hafnia_less_silica_eV": 0.212, "slab_gap_eV": 0.608, "highest_filled_state_shares": {"O": 0.95, "Si": 0.0, "Hf": 0.05, "Eu": 0.0, "U": 0.0}, "lowest_empty_state_shares": {"O": 0.03, "Si": 0.0, "Hf": 0.0, "Eu": 0.0, "U": 0.96}, "threshold_shift_V": -1.601, "largest_force_left_eV_per_angstrom": 0.174, "dopants": {"Eu": {"effective_coordination_number": 5.42, "oxygen_bond_angstrom": 2.321, "share_of_its_oxygens_on_Si": 0.27, "share_of_its_oxygens_on_Hf": 0.8}, "U": {"effective_coordination_number": 5.16, "oxygen_bond_angstrom": 2.045, "share_of_its_oxygens_on_Si": 0.3, "share_of_its_oxygens_on_Hf": 0.5}}, "Si_O_Si_bridges": 44, "oxygens_on_one_Si": 9, "O_O_bonds": 0}, "structure_from_the_learned_potentials": {"cell_angstrom": [10.5, 10.5, 29.0], "elements": "O O O Si O O Si Si O O O O O O Si O O Si Si O O O Si O O Si Si Si Si O O O Si Si O O O O O O O O O Si O Si O O O O O O Si Si Si O Si O Si O Si O O Si O Si Si O O O O O O O Hf O O O Hf O O O Hf O O O O Hf Hf Hf O Hf Hf Hf O Hf Hf O Hf O Hf Hf O O O Hf Hf O O O O O Hf O O O Hf O O O Hf Hf O Hf O Hf Hf O O O O O O O O O Hf O O O O O O O O O O O O O O Eu O Eu Eu O Eu Eu Eu O O U O O O U O", "tags": "00101011101100111000011000001111010101111000110011001100011111110000110021212221121112122211212111211121221221111212221222212111111222112222121211111111111111111111111", "positions_angstrom": [[1.993, 1.491, 8.746], [4.124, 2.274, 7.349], [1.302, 10.197, 11.546], [9.264, 4.665, 5.825], [8.778, 9.151, 9.977], [5.684, 2.677, 5.318], [4.798, 9.964, 9.445], [2.684, 3.668, 12.837], [8.419, 1.24, 10.164], [8.797, 4.752, 7.38], [7.043, 7.262, 10.65], [0.779, 5.734, 9.658], [2.145, 7.383, 7.81], [10.11, 0.345, 8.502], [5.255, 4.14, 9.743], [2.284, 0.013, 14.104], [3.728, 3.735, 9.328], [0.971, 0.713, 7.739], [4.201, 2.12, 5.744], [4.209, 0.537, 5.381], [8.827, 8.846, 5.835], [4.376, 0.851, 10.18], [8.676, 0.003, 9.088], [0.707, 1.694, 6.456], [6.186, 9.282, 5.814], [2.077, 8.446, 6.577], [9.853, 7.606, 6.145], [4.667, 9.713, 6.202], [4.782, 1.886, 11.387], [5.0, 7.315, 12.305], [5.054, 5.439, 10.67], [6.413, 4.542, 8.689], [0.854, 7.152, 8.774], [6.037, 6.349, 11.541], [7.365, 2.613, 7.449], [3.42, 2.656, 11.796], [4.688, 10.034, 7.791], [3.958, 8.738, 10.158], [9.789, 5.403, 11.944], [0.847, 8.246, 9.952], [4.264, 9.737, 12.591], [10.065, 7.369, 7.771], [2.804, 2.816, 5.171], [7.881, 3.848, 8.366], [6.305, 9.727, 10.019], [9.229, 2.574, 10.841], [1.689, 9.894, 7.181], [1.978, 3.761, 7.448], [7.041, 5.495, 12.478], [1.854, 4.927, 12.044], [3.549, 8.567, 5.901], [7.71, 10.076, 7.838], [3.933, 8.424, 11.783], [0.552, 4.831, 11.004], [2.926, 2.761, 8.316], [8.186, 3.61, 5.152], [1.425, 3.113, 6.062], [2.409, 7.842, 12.114], [7.417, 8.819, 10.771], [7.666, 9.3, 12.299], [8.472, 4.769, 12.736], [0.262, 3.245, 10.762], [3.695, 4.254, 13.932], [1.064, 8.621, 11.49], [9.304, 6.249, 5.408], [7.235, 2.443, 5.826], [7.643, 9.903, 6.227], [7.726, 0.898, 5.536], [8.662, 3.64, 9.706], [10.001, 7.47, 15.199], [0.268, 4.088, 5.492], [0.856, 7.983, 5.593], [8.136, 4.829, 23.796], [3.832, 4.003, 17.061], [1.592, 3.076, 23.42], [1.444, 2.758, 13.348], [8.134, 1.33, 23.791], [0.12, 10.077, 22.034], [9.506, 8.326, 22.321], [3.973, 1.525, 15.41], [9.513, 4.79, 20.124], [0.118, 3.078, 22.032], [3.252, 8.49, 16.971], [6.304, 1.585, 16.833], [1.031, 4.797, 15.247], [2.843, 10.084, 21.836], [8.726, 4.928, 14.325], [1.592, 10.077, 23.422], [1.592, 6.576, 23.415], [6.843, 6.576, 23.423], [9.809, 1.382, 12.16], [5.265, 4.941, 18.493], [4.258, 8.329, 22.318], [5.407, 1.257, 18.668], [2.886, 8.329, 23.788], [2.74, 10.184, 19.75], [8.003, 0.793, 16.289], [9.292, 8.3, 20.106], [6.839, 3.076, 23.42], [4.014, 5.116, 20.082], [7.952, 6.113, 16.035], [8.785, 8.503, 13.902], [0.444, 1.328, 23.848], [3.822, 6.621, 17.89], [2.887, 4.826, 23.786], [9.506, 1.327, 22.32], [4.74, 10.466, 14.395], [5.695, 8.331, 23.848], [5.368, 3.076, 22.03], [1.818, 8.452, 18.814], [1.636, 9.623, 16.505], [6.675, 6.026, 19.294], [8.559, 10.143, 19.63], [2.845, 6.578, 21.832], [1.374, 5.747, 18.662], [5.371, 6.579, 22.034], [4.254, 1.326, 22.32], [0.445, 4.83, 23.846], [8.992, 9.947, 17.611], [8.094, 10.077, 21.837], [6.842, 10.077, 23.42], [9.504, 4.827, 22.321], [8.137, 8.327, 23.794], [8.498, 6.41, 19.651], [0.446, 8.324, 23.846], [2.821, 6.742, 19.738], [2.194, 5.165, 16.98], [10.461, 8.145, 12.607], [0.487, 1.619, 15.386], [1.161, 3.31, 17.364], [6.737, 0.006, 14.749], [8.093, 6.577, 21.838], [0.121, 6.576, 22.026], [5.694, 4.827, 23.845], [9.456, 1.276, 20.194], [2.104, 7.026, 16.002], [4.257, 4.827, 22.316], [5.692, 1.326, 23.846], [2.84, 3.073, 21.833], [2.885, 1.329, 23.796], [6.721, 10.487, 19.254], [8.09, 3.081, 21.836], [9.317, 10.299, 14.442], [5.373, 10.078, 22.027], [5.81, 2.919, 10.653], [9.216, 2.148, 17.384], [4.418, 8.893, 15.496], [9.274, 4.729, 16.908], [3.838, 10.375, 17.949], [7.367, 7.559, 14.838], [6.314, 5.082, 16.482], [0.075, 2.894, 19.32], [8.301, 2.259, 14.894], [2.188, 1.211, 16.82], [5.109, 3.389, 15.456], [1.495, 1.059, 18.982], [1.185, 6.624, 14.075], [0.035, 8.337, 17.296], [7.716, 1.059, 13.07], [8.703, 7.04, 17.7], [4.11, 1.128, 20.207], [0.806, 0.754, 13.316], [5.801, 3.139, 18.953], [8.339, 3.233, 12.153], [5.556, 1.451, 12.755], [10.037, 3.328, 15.867], [3.913, 8.403, 20.232]]}, "structure_after_r2SCAN": {"cell_angstrom": [10.5, 10.5, 29.0], "elements": "O O O Si O O Si Si O O O O O O Si O O Si Si O O O Si O O Si Si Si Si O O O Si Si O O O O O O O O O Si O Si O O O O O O Si Si Si O Si O Si O Si O O Si O Si Si O O O O O O O Hf O O O Hf O O O Hf O O O O Hf Hf Hf O Hf Hf Hf O Hf Hf O Hf O Hf Hf O O O Hf Hf O O O O O Hf O O O Hf O O O Hf Hf O Hf O Hf Hf O O O O O O O O O Hf O O O O O O O O O O O O O O Eu O Eu Eu O Eu Eu Eu O O U O O O U O", "tags": "00101011101100111000011000001111010101111000110011001100011111110000110021212221121112122211212111211121221221111212221222212111111222112222121211111111111111111111111", "positions_angstrom": [[1.993, 1.491, 8.746], [4.124, 2.274, 7.349], [1.277, 10.234, 11.535], [9.264, 4.665, 5.825], [8.754, 9.148, 9.962], [5.684, 2.677, 5.318], [4.767, 9.974, 9.434], [2.617, 3.652, 12.772], [8.387, 1.245, 10.138], [8.797, 4.752, 7.38], [6.963, 7.252, 10.52], [0.762, 5.741, 9.648], [2.145, 7.383, 7.81], [10.11, 0.345, 8.502], [5.256, 4.132, 9.714], [2.209, -0.061, 14.075], [3.735, 3.756, 9.284], [0.971, 0.713, 7.739], [4.201, 2.12, 5.744], [4.209, 0.537, 5.381], [8.827, 8.846, 5.835], [4.322, 0.857, 10.155], [8.672, 0.007, 9.082], [0.707, 1.694, 6.456], [6.186, 9.282, 5.814], [2.077, 8.446, 6.577], [9.853, 7.606, 6.145], [4.667, 9.713, 6.202], [4.707, 1.913, 11.345], [4.951, 7.318, 12.24], [5.013, 5.418, 10.642], [6.424, 4.559, 8.68], [0.854, 7.152, 8.774], [5.989, 6.364, 11.47], [7.365, 2.613, 7.449], [3.374, 2.751, 11.662], [4.688, 10.034, 7.791], [3.922, 8.738, 10.114], [9.744, 5.427, 11.923], [0.813, 8.264, 9.931], [4.202, 9.73, 12.546], [10.065, 7.369, 7.771], [2.804, 2.816, 5.171], [7.881, 3.848, 8.366], [6.275, 9.756, 10.011], [9.215, 2.564, 10.838], [1.689, 9.894, 7.181], [1.978, 3.761, 7.448], [7.015, 5.539, 12.405], [1.771, 4.925, 12.042], [3.549, 8.567, 5.901], [7.71, 10.076, 7.838], [3.873, 8.421, 11.734], [0.499, 4.835, 10.98], [2.926, 2.761, 8.316], [8.186, 3.61, 5.152], [1.425, 3.113, 6.062], [2.347, 7.844, 12.061], [7.372, 8.794, 10.71], [7.588, 9.211, 12.256], [8.415, 4.782, 12.696], [0.239, 3.252, 10.737], [3.587, 4.24, 13.89], [1.012, 8.655, 11.464], [9.304, 6.249, 5.408], [7.235, 2.443, 5.826], [7.643, 9.903, 6.227], [7.726, 0.898, 5.536], [8.657, 3.635, 9.699], [9.831, 7.41, 15.148], [0.268, 4.088, 5.492], [0.856, 7.983, 5.593], [7.9, 4.849, 23.697], [3.688, 3.973, 16.969], [1.355, 3.097, 23.321], [1.443, 2.626, 13.236], [7.897, 1.35, 23.692], [-0.116, 10.098, 21.936], [9.27, 8.347, 22.222], [3.877, 1.468, 15.361], [9.283, 4.849, 20.046], [-0.118, 3.099, 21.934], [3.078, 8.446, 16.908], [6.15, 1.532, 16.772], [0.899, 4.707, 15.161], [2.607, 10.104, 21.738], [8.618, 4.917, 14.29], [1.356, 10.098, 23.323], [1.356, 6.596, 23.317], [6.607, 6.597, 23.325], [9.754, 1.388, 12.113], [5.086, 4.918, 18.426], [4.022, 8.349, 22.219], [5.204, 1.245, 18.587], [2.65, 8.35, 23.689], [2.577, 10.152, 19.68], [7.823, 0.76, 16.218], [9.084, 8.321, 19.997], [6.603, 3.097, 23.322], [3.82, 5.096, 20.001], [7.801, 6.126, 15.996], [8.658, 8.473, 13.884], [0.207, 1.348, 23.749], [3.648, 6.575, 17.821], [2.65, 4.847, 23.687], [9.27, 1.348, 22.222], [4.621, 10.418, 14.37], [5.459, 8.351, 23.749], [5.132, 3.096, 21.931], [1.676, 8.417, 18.721], [1.478, 9.562, 16.39], [6.419, 6.055, 19.244], [8.351, 10.175, 19.591], [2.609, 6.599, 21.733], [1.22, 5.69, 18.594], [5.134, 6.599, 21.935], [4.017, 1.347, 22.222], [0.209, 4.85, 23.747], [8.79, 9.986, 17.555], [7.858, 10.098, 21.738], [6.605, 10.098, 23.321], [9.268, 4.848, 22.222], [7.9, 8.348, 23.695], [8.232, 6.438, 19.61], [0.209, 8.345, 23.748], [2.648, 6.716, 19.667], [2.059, 5.125, 16.916], [10.392, 8.238, 12.586], [0.344, 1.608, 15.269], [0.997, 3.298, 17.292], [6.612, -0.062, 14.689], [7.857, 6.598, 21.739], [-0.116, 6.597, 21.927], [5.458, 4.848, 23.746], [9.251, 1.31, 20.105], [1.971, 6.962, 15.944], [4.021, 4.847, 22.217], [5.456, 1.347, 23.748], [2.603, 3.093, 21.734], [2.649, 1.349, 23.697], [6.528, 10.522, 19.192], [7.854, 3.101, 21.737], [9.194, 10.284, 14.381], [5.136, 10.099, 21.929], [5.8, 2.893, 10.614], [9.03, 2.171, 17.271], [4.26, 8.851, 15.443], [9.144, 4.766, 16.871], [3.676, 10.315, 17.878], [7.216, 7.536, 14.763], [6.204, 5.074, 16.465], [-0.026, 2.971, 19.367], [8.121, 2.246, 14.83], [2.059, 1.19, 16.759], [5.076, 3.348, 15.363], [1.308, 0.984, 18.916], [1.086, 6.586, 13.989], [-0.164, 8.329, 17.319], [7.582, 1.037, 12.972], [8.437, 7.05, 17.65], [3.905, 1.132, 20.106], [0.692, 0.691, 13.326], [5.626, 3.119, 18.851], [8.304, 3.254, 12.118], [5.395, 1.496, 12.758], [9.857, 3.332, 15.828], [3.724, 8.387, 20.145]]}, "run_times": ["melt and quench of 2 cells with the learned potential PET-MAD, 64 runs (167 atoms): 3,577 to 6,317 s each on 4 vCPUs (AMD EPYC, Intel Xeon).", "r²SCAN relaxation in VASP, 128 runs (167 atoms): 1,064 to 16,756 s each on 16 vCPUs (AMD EPYC, Intel Xeon).", "HSE06 single point in VASP, 4 runs (167 atoms): 1,799 to 2,546 s each on 16 vCPUs (AMD EPYC)."]}